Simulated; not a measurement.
{"formula": "RbPbLaBr6", "space_group": "P-31c", "property": "orbital make-up of the electronic states", "method": {"name": "r²SCAN+rVV10, with Löwdin's projections of the states", "program": "our DFT code", "known_error": "In our tests on 61 crystals, our DFT code and VASP agreed within 0.05 eV on a centre and 1 point on a share nine times in ten, but another choice of orbitals often changes a share by 10 to 60% of itself, and typically moves a centre by 0.1 eV, or by 0.3 for an early metal's d and 0.7 for a metal's p."}, "notes": ["Our DFT code projects the states on free atoms' orbitals, made orthogonal by Löwdin's method, and our own script averages over energy, so counts and shares are approximate.", "A shell's centre is the mean energy of the middle 80% of its filled states, over all its element's atoms, and its marks are the means around their 10% and 90% points. Its count includes its share of the bonds, so a formally empty shell has one too.", "Energies are from the valence-band top, and states are counted down to −12 eV, or −17 for Rb 4p, Pb 6s, Pb 6p, La 5d and Br 4p. A shell may have gaps between its marks, so its centre is a mean and needn't be a level. Weight in a distant band can pull a mark far out, and the centre too.", "The shares of the highest filled and the lowest empty state are means over any states that are degenerate with them. Those within 0.3 eV can differ, since a flatter band nearby can outweigh that state.", "The rest of the states lies in shells that aren't named, such as most elements' outer s, or in no orbital, as between the atoms. Most metals' empty p shells aren't projected on, so their neighbours' counts and shares take in part of that weight.", "The d shell of La is wide enough to take in part of the neighbours' states, so its weight in the filled states can be too high.", "The f shell of La is empty in the free atom, so its count is mixed in from other states, and its weight in the filled states depends much on the projection.", "r²SCAN puts the empty f levels of La too low, so their share of the lowest empty states can be too high.", "These states are calculated without spin–orbit coupling, which would split Br 4p, Pb 6p and Rb 4p.", "The remaining notes are on the crystal's structure and ground state.", "Without spin–orbit coupling, the gap in r²SCAN+rVV10 of a halide of Tl or Pb is typically about 10% too narrow.", "With spin–orbit coupling a gap in r²SCAN+rVV10 is usually too narrow, so it needn't be nearer the real one than the gap without."], "structure": {"cell": {"a": 7.771, "c": 13.862}, "sites": [["Rb", "2b", 0, 0, 0], ["Pb", "2c", "1/3", "2/3", 0.25], ["La", "2d", "2/3", "1/3", 0.25], ["Br", "12i", 0.0072, 0.3747, 0.628]], "relaxed_in": "r²SCAN+rVV10", "starting_structure": "a calculated one from the Alexandria database"}, "values": {"filled_shells": {"Rb 4p": {"electrons_per_atom": 6.0, "centre_eV": -9.15, "lower_mark_eV": -9.2, "upper_mark_eV": -9.1}, "Pb 6s": {"electrons_per_atom": 2.0, "centre_eV": -5.97, "lower_mark_eV": -7.2, "upper_mark_eV": -0.1}, "Pb 6p": {"electrons_per_atom": 1.3, "centre_eV": null, "lower_mark_eV": null, "upper_mark_eV": -1.6}, "La 5d": {"electrons_per_atom": 1.6, "centre_eV": null, "lower_mark_eV": null, "upper_mark_eV": -0.9}, "La 4f": {"electrons_per_atom": 0.2, "centre_eV": -0.88, "lower_mark_eV": -1.5, "upper_mark_eV": -0.2}, "Br 4p": {"electrons_per_atom": 5.5, "centre_eV": -1.26, "lower_mark_eV": -2.2, "upper_mark_eV": -0.5}}, "shares_within_0.3_eV_of_the_valence_band_top_percent": {"Br 4p": 78, "Pb 6s": 17, "La 5d": 3, "La 4f": 1, "the rest": 1}, "shares_within_0.3_eV_of_the_conduction_band_bottom_percent": {"La 4f": 96, "Br 4p": 2, "Pb 6p": 1, "the rest": 1}, "shares_of_the_highest_filled_state_percent": {"Br 4p": 79, "Pb 6s": 17, "La 5d": 2, "La 4f": 1, "the rest": 1}, "shares_of_the_lowest_empty_state_percent": {"La 4f": 94, "Pb 6p": 3, "La 5d": 1, "Br 4p": 1, "the rest": 1}}, "ground_state": {"method": "r²SCAN+rVV10", "program": "our DFT code", "energy_above_hull_meV_per_atom": 74, "magnetic_order": "none"}, "notes_on_the_results": {"notes": ["Part of Pb 6p lies far down, among the s bands, which pull its lower mark down to −13.4 eV, and can pull its centre too, which comes out at −3.35 eV, so neither is given as a value.", "Part of La 5d lies far down, among the s bands, which pull its lower mark down to −13.1 eV, and can pull its centre too, which comes out at −2.81 eV, so neither is given as a value.", "The highest energy at which Rb 4p holds most of the states is −9.13 eV, and the next band begins 2.40 eV above that."]}, "run_times": {"this_property": ["Our DFT code, r²SCAN+rVV10 single point with density of states (18 atoms, 48 k-points, 324-point k-mesh for the density of states): 27 s on 16 vCPUs (AMD EPYC)."]}}